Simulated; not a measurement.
{"formula": "In4Sb2S9", "space_group": "P-3c1", "property": "band gap under pressure", "method": {"name": "r²SCAN, from cells of slightly less and more volume with the shape and atoms relaxed, at 0 K", "program": "dft", "known_error": "In our tests of r²SCAN on nine mostly stiff crystals without moments, the gap's dE/d ln V was on average 1.0 eV from the measured one and its dE/dP 7 meV per GPa, though a soft crystal's error per GPa can be many times that."}, "notes": ["The slopes leave out spin–orbit coupling, which can change them."], "caution": "Some of these results are doubtful; see the notes after them.", "values": {"gap_slope_with_pressure_meV_per_GPa": null, "gap_slope_with_log_volume_eV": null, "least_direct_gap_slope_with_log_volume_eV": 0.58, "hydrostatic_bulk_modulus_GPa": 76.3}, "structure": {"cell": {"a": 6.696, "c": 18.136}, "sites": [["In", "4d", "1/3", "2/3", 0.0211], ["In", "4d", "1/3", "2/3", 0.3164], ["Sb", "4c", 0, 0, 0.1485], ["S", "6f", 0.3167, 0, 0.25], ["S", "12g", 0.035, 0.3739, 0.919]], "relaxed_in": "r²SCAN", "starting_structure": "a calculated one from the Alexandria database"}, "ground_state": {"method": "r²SCAN", "program": "dft", "energy_above_hull_meV_per_atom": 82, "band_gap_eV": 1.14, "band_gap_with_spin_orbit_eV": 1.11, "magnetic_order": "none"}, "notes_on_the_results": {"notes": ["With 2% less and more volume (steps of 0.02 in ln V), and the shape and atoms relaxed, the pressure changes by +1.59 and −1.46 GPa, which is a bulk modulus of 76.3 GPa. Each 1% of volume changes a by 0.31% and c by 0.38%.", "The r²SCAN gap changes by 0 meV when squeezed and by −30 meV when stretched. Those make no single slope, as the bottom of the conduction bands moves to another k-point when squeezed. The squeezed side alone gives a dE/d ln V of 0.01 eV and the stretched side −1.52, and neither counts as a result.", "The least direct gap changes by −14 meV when squeezed and by +10 meV when stretched, so its dE/d ln V is 0.58 eV and its dE/dP is −7.6 meV per GPa.", "A slope of under 1 eV in the volume is within the method's error, so even its sign is unsure.", "The remaining notes are on the crystal's structure and ground state.", "Without spin–orbit coupling, a narrow gap in r²SCAN of a compound of Sb, Te, Hg or Tl can be too wide as well as too narrow."]}, "run_times": {"this_property": ["r²SCAN relaxation in a fixed cell, 5 runs (30 atoms, 72 k-points): from 14 s (1 step) to 39 s (5 steps) on 16 vCPUs (AMD EPYC), summing to 2.5 min.", "r²SCAN single point with band energies, 3 runs (30 atoms, 36 k-points, bands at 15 k-points): 10 to 19 s each on 16 vCPUs (AMD EPYC), summing to 40 s.", "Together these used 50 vCPU-minutes."]}}